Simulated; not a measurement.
{"property": "binding energies and charge levels of a defect pair", "host": "diamond", "formula": "C", "space_group": "Fd-3m", "defect": "an interstitial C next to an interstitial H", "symbol": "C_i–H_i", "method": "The defects' values and the gaps are calculated by DFT, and not measured. The main ones are the hybrid HSE06's, with r²SCAN's beside them where those were obtained. The program is the DFT code, a plane-wave PAW code, at 420 eV, with one mean-value k-point in each supercell. In every functional the cell is held at r²SCAN's lattice, and the host's sites and the distances between them are r²SCAN's. At each charge r²SCAN relaxed many starts in the small cell (sites, bonds made or broken, spins and random moves), and the best of those in the main cell. HSE06 then relaxed the best few at the charges that might be stable, with further starts where a carrier might settle on one atom. In the main cell the lowest states' energies add r²SCAN's change from that k-point to a 2×2×2 mesh. Charged cells have Kumagai and Oba's correction (Phys. Rev. B 89, 195205), by our own code, with the static permittivity. Band edges are the perfect crystal's in the same functional, a hybrid's from a coarse mesh plus r²SCAN's change to a fine one, and they aren't shifted to the measured gap. As a check of the size, r²SCAN's lowest structures were relaxed again in the large cell. There is no spin–orbit coupling, dispersion term or vibrational energy. Each run's spin is collinear and fixed. Open shells with no net spin were tried only on dangling bonds in a covalent crystal, or where some moments had turned over by themselves. Holes on separate anions were mostly tried only with parallel spins, so their net spin is undecided.", "known_error": "Against 60 measured levels of pairs, most of them in Si and none a deep one in an oxide, this method's HSE06 missed by 0.09 eV on average and by at most 0.42, so close levels or spins may be in the wrong order, and 14 of the 60 came out metastable or at or beyond a band's edge. Against 18 measured binding energies HSE06 missed by 0.21 eV on average and by at most 0.74, nearly always binding too strongly. Other functionals' values weren't checked against measurements. Levels in wide-gap oxides and nitrides are probably less sure, since they move with the share of exact exchange. The large cell moved about 95% of r²SCAN's levels and bindings by 0.09 eV or less, though it tends to move a layered host's further. Searching 61 defects again, with three times the random moves, found a lower state in HSE06 for 5 of them, by 0.2 to 0.5 eV, and at 7 of 183 stable charges.", "definitions": "The two parts are nearest neighbours of their kinds of site, and an interstitial lies beside its partner or on an atom beside it. A binding energy is the separate parts' energy less the pair's, so it's positive where they attract. At a fixed charge the parts share it in the cheapest way that their counted states allow, which may leave a hole (h⁺) or an electron (e⁻) to the crystal. At a given Fermi level each has its own stable charge, and electrons come and go at that level. A neutral defect is the lowest of its neutral state and its charged ones with their carriers given to the crystal, at the band's edge or self-trapped. Each charge has the lowest sites, shape and spin that were found for it, so a level may join states on unlike sites. Levels are thermodynamic. Stable charges, structures and unlabelled values are HSE06's. A level at or just beyond an edge is of a localised state, and may lie inside the real gap, above all where HSE06's is too narrow. Another functional's values are for the same charges, from its own valence band, and may lie outside its own gap. They're left out where no such state was obtained in it, or its lowest isn't counted. A state isn't counted if a carrier has over 30% of its weight spread on the far half of the atoms, so shallow, hydrogen-like levels are missing, and such a donor or acceptor shows as charged across the gap. Nor is one in which the host breaks down at an extreme charge, by joining its anions with more holes than the parts bring or by further atoms leaving their sites, though most that have a milder charge's shape do count, as do most pairs with v_O at +2. Such states weren't searched in full. A state's energy is its cell's less the perfect cell's, with its electrons exchanged at the valence band's top and no reservoir for its atoms. Its nearest atoms are in Å from its middle. An atom's moment is the spin in its share of the cell, which can be a neighbour's dangling bond's. A small v is a vacancy.", "notes_with_values_in_HSE06_unless_they_name_another_method": ["Some of these results are doubtful; see the notes after them."], "band_gap_eV": {"HSE06": 5.3, "r2SCAN": 4.36}, "binding_energies": {"at_fixed_charge": [{"reaction": "C_i(0) + H_i(+1) → C_i–H_i(+1)", "binding_eV": {"HSE06": 3.55, "r2SCAN": 3.32, "r2SCAN_in_the_large_cell": 3.3}}, {"reaction": "C_i(0) + H_i(0) → C_i–H_i(0)", "binding_eV": {"HSE06": 4.0, "r2SCAN": 3.7, "r2SCAN_in_the_large_cell": 3.7}}, {"reaction": "C_i(0) + H_i(-1) → C_i–H_i(-1)", "binding_eV": {"HSE06": 3.69, "r2SCAN": 3.37, "r2SCAN_in_the_large_cell": 3.37}}], "by_fermi_level_in_HSE06": [{"fermi_level": "the valence band's top", "reaction": "C_i(+1) + H_i(+1) + e⁻ → C_i–H_i(+1)", "binding_eV": {"HSE06": 2.45}}, {"fermi_level": "mid-gap", "reaction": "C_i(0) + H_i(0) → C_i–H_i(0)", "binding_eV": {"HSE06": 4.0}}, {"fermi_level": "the conduction band's bottom", "reaction": "C_i(-2) + H_i(-1) → C_i–H_i(-1) + 2 e⁻", "binding_eV": {"HSE06": 2.57}}], "between_neutral_defects_in_HSE06": {"binding_eV": {"HSE06": 4.0}, "with_their_carriers_in_the_crystal": []}}, "stable_charges_in_HSE06": [1, 0, -1], "charge_transition_levels": [{"transition": "(+1/0)", "above_valence_band_eV": {"HSE06": 1.09, "r2SCAN": 0.58, "r2SCAN_in_the_large_cell": 0.56}, "below_conduction_band_in_HSE06_eV": 4.22}, {"transition": "(0/-1)", "above_valence_band_eV": {"HSE06": 4.24, "r2SCAN": 3.7, "r2SCAN_in_the_large_cell": 3.67}, "below_conduction_band_in_HSE06_eV": 1.06}], "parts_alone": {"C_i": {"stable_charges_in_HSE06": [1, 0, -1, -2], "charge_transition_levels": [{"transition": "(+1/0)", "above_valence_band_eV": {"HSE06": 1.1, "r2SCAN": 0.59, "r2SCAN_in_the_large_cell": 0.58}, "below_conduction_band_in_HSE06_eV": 4.21}, {"transition": "(0/-1)", "above_valence_band_eV": {"HSE06": 4.23, "r2SCAN": 3.67, "r2SCAN_in_the_large_cell": 3.65}, "below_conduction_band_in_HSE06_eV": 1.08}, {"transition": "(-1/-2)", "above_valence_band_eV": {"HSE06": 5.27, "r2SCAN": 4.73, "r2SCAN_in_the_large_cell": 4.67}, "below_conduction_band_in_HSE06_eV": 0.03}]}, "H_i": {"stable_charges_in_HSE06": [1, 0, -1], "charge_transition_levels": [{"transition": "(+1/0)", "above_valence_band_eV": {"HSE06": 1.54, "r2SCAN": 0.97, "r2SCAN_in_the_large_cell": 0.95}, "below_conduction_band_in_HSE06_eV": 3.77}, {"transition": "(0/-1)", "above_valence_band_eV": {"HSE06": 3.93, "r2SCAN": 3.36, "r2SCAN_in_the_large_cell": 3.34}, "below_conduction_band_in_HSE06_eV": 1.38}]}}, "states": [{"method": "HSE06, with r²SCAN's change to the finer mesh in its energy", "charge": 1, "stable_for_fermi_levels_eV": [0.0, 1.09], "net_spin_μB": 0, "structure": "One H lies between the sites, with 1 C at 1.01 Å. One C lies 0.69 Å from a 4-fold site of C, with 1 H at 1.01 Å and 3 C at 1.30 to 1.45 Å. Those two atoms are 1.01 Å apart. Of the host's other atoms, these have drawn apart: C–C from 1.54 to 2.20 Å and C–C from 1.54 to 2.20 Å.", "energy_eV": {"HSE06": -255.444}, "of_which_Kumagai_Oba_correction_eV": 0.396, "nearest_atoms": ["C -0.36 -0.04 0.36", "H 0.36 0.04 -0.36", "C -0.48 -1.33 0.48", "C 0.45 0.40 1.48", "C -1.48 0.40 -0.45", "C 1.29 -0.76 -1.29", "C 1.36 1.18 0.53", "C -0.53 1.18 -1.36", "C 2.19 0.19 -0.38", "C 0.38 0.19 -2.19", "C 0.45 -1.85 -0.46", "C 0.41 2.03 -0.41"]}, {"method": "HSE06, with r²SCAN's change to the finer mesh in its energy", "charge": 0, "stable_for_fermi_levels_eV": [1.09, 4.24], "net_spin_μB": 1, "structure": "One H lies between the sites, with 1 C at 1.01 Å. One C lies 0.68 Å from a 4-fold site of C, with 1 H at 1.01 Å and 3 C at 1.32 to 1.44 Å. Those two atoms are 1.01 Å apart. Of the host's other atoms, these have drawn apart: C–C from 1.54 to 2.23 Å and C–C from 1.54 to 2.22 Å. Its largest moments, in μB, are 0.65 on C.", "energy_eV": {"HSE06": -254.356}, "of_which_Kumagai_Oba_correction_eV": 0, "nearest_atoms": ["C 0.36 -0.03 0.36", "H -0.36 0.03 -0.36", "C 0.47 -1.34 0.47", "C 1.45 0.43 -0.46", "C -0.46 0.43 1.45", "C -1.30 -0.75 -1.30", "C 0.51 1.20 -1.37", "C -1.37 1.20 0.51", "C -0.39 0.20 -2.20", "C -2.20 0.20 -0.39", "C -0.47 -1.85 -0.47", "C -0.43 2.05 -0.42"], "next_state_found": {"method": "HSE06, with r²SCAN's change to the finer mesh in its energy", "higher_by_eV": {"HSE06": 0.15}, "net_spin_μB": 1, "structure": "One H lies between the sites, with 1 C at 1.03 Å. One C lies 0.71 Å from a 4-fold site of C, with 4 C at 1.34 to 1.52 Å. Those two atoms are 2.99 Å apart. Of the host's other atoms, these have drawn apart: C–C from 1.54 to 2.51 Å, C–C from 1.54 to 2.22 Å and C–C from 1.54 to 2.21 Å. Its largest moments, in μB, are 0.65 on C."}}, {"method": "HSE06, with r²SCAN's change to the finer mesh in its energy", "charge": -1, "stable_for_fermi_levels_eV": [4.24, 5.3], "net_spin_μB": 0, "structure": "One H lies between the sites, with 1 C at 1.01 Å. One C lies 0.68 Å from a 4-fold site of C, with 1 H at 1.01 Å and 3 C at 1.31 to 1.44 Å. Those two atoms are 1.01 Å apart. Of the host's other atoms, these have drawn apart: C–C from 1.54 to 2.24 Å and C–C from 1.54 to 2.24 Å.", "energy_eV": {"HSE06": -250.116}, "of_which_Kumagai_Oba_correction_eV": 0.223, "nearest_atoms": ["C 0.36 -0.03 0.36", "H -0.36 0.03 -0.36", "C 0.46 -1.34 0.46", "C -0.46 0.45 1.44", "C 1.44 0.45 -0.46", "C -1.30 -0.75 -1.31", "C 0.51 1.21 -1.38", "C -1.37 1.21 0.50", "C -2.20 0.20 -0.40", "C -0.40 0.20 -2.21", "C -0.47 -1.85 -0.47", "C -0.43 2.05 -0.43"], "next_state_found": {"method": "HSE06, with r²SCAN's change to the finer mesh in its energy", "higher_by_eV": {"HSE06": 0.09}, "net_spin_μB": 0, "structure": "One H lies between the sites, with 1 C at 1.03 Å. One C lies 0.71 Å from a 4-fold site of C, with 4 C at 1.33 to 1.52 Å. Those two atoms are 2.99 Å apart. Of the host's other atoms, these have drawn apart: C–C from 1.54 to 2.52 Å, C–C from 1.54 to 2.23 Å and C–C from 1.54 to 2.23 Å."}}], "search": {"charges_tried": [-3, -2, -1, 0, 1, 2, 3], "r2SCAN_relaxations_in_the_small_cell": 455, "r2SCAN_relaxations_in_the_main_cell": 29, "HSE06_relaxations": 6}, "host_crystal": {"lattice": "relaxed in r²SCAN", "primitive_cell_Å": ["0.0000 1.7800 -1.7800", "-1.7800 -1.7800 0.0000", "0.0000 1.7800 1.7800"], "atoms_Å": ["C -1.3350 0.4450 -1.3350", "C -0.4450 1.3350 1.3350"], "static_permittivity_in_r2SCAN_xx_yy_zz": [5.8, 5.8, 5.8], "supercells": {"small": {"atoms": 96, "nearest_image_Å": 8.7}, "main": {"atoms": 216, "nearest_image_Å": 10.7, "matrix": [[-3, 0, 3], [-3, 0, -3], [-3, -6, -3]], "k_point": [0.23, -0.23, -0.25]}, "large": {"atoms": 512, "nearest_image_Å": 14.2}}}, "notes_on_the_results": {"notes_with_values_in_HSE06_unless_they_name_another_method": ["C_i(0) has another spin within 0.1 eV, so its spin is undecided."]}, "run_times": ["search of many r²SCAN relaxations, four at a time, in the small cell, 12 runs (97 to 98 atoms): 394 to 799 s each on 16 vCPUs (AMD EPYC).", "r²SCAN relaxation, in the main cell, 30 runs: 29 to 125 s each on 8 vCPUs (AMD EPYC, Intel Xeon).", "HSE06 band edges, in the primitive cell (2 atoms): 8 s on 32 vCPUs (AMD EPYC).", "r²SCAN band edges, in the primitive cell, 2 runs (2 atoms): 6 to 27 s each on 32 vCPUs (AMD EPYC).", "HSE06 relaxation, in the main cell, 7 runs: 4 to 8 s each on one H100.", "r²SCAN single point, in the main cell on 2×2×2 k-points, 17 runs: 30 to 173 s each on 16 vCPUs (AMD EPYC, Intel Xeon).", "r²SCAN single point, in the main cell, 5 runs: 23 to 47 s each on 8 vCPUs (AMD EPYC).", "r²SCAN relaxation, in the large cell: 44 s on 32 vCPUs (AMD EPYC).", "r²SCAN relaxation, in the large cell, 3 runs: 5 to 8 s each on one H100."]}